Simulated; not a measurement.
{"formula": "TaSe2", "space_group": "P-1", "property": "orbital make-up of the electronic states", "method": {"name": "r²SCAN+rVV10, with Löwdin's projections of the states", "program": "our DFT code", "known_error": "In our tests on 61 crystals, our DFT code and VASP agreed within 0.05 eV on a centre and 1 point on a share nine times in ten, but another choice of orbitals often changes a share by 10 to 60% of itself, and typically moves a centre by 0.1 eV, or by 0.3 for an early metal's d and 0.7 for a metal's p."}, "notes": ["Our DFT code projects the states on free atoms' orbitals, made orthogonal by Löwdin's method, and our own script averages over energy, so counts and shares are approximate.", "A shell's centre is the mean energy of the middle 80% of its filled states, over all its element's atoms, and its marks are the means around their 10% and 90% points. Its count includes its share of the bonds, so a formally empty shell has one too.", "Energies are from the Fermi level, and states are counted down to −17 eV. A shell may have gaps between its marks, so its centre is a mean and needn't be a level. Weight in a distant band can pull a mark far out, and the centre too.", "Densities of states are of both spins, and are converged to about 5%, except beside narrow peaks and in dips. Those at the Fermi level are averaged over about 0.1 eV, so beside a steep edge they take in its tail.", "The rest of the states lies in shells that aren't named, such as most elements' outer s, or in no orbital, as between the atoms. Most metals' empty p shells aren't projected on, so their neighbours' counts and shares take in part of that weight.", "These states are calculated without spin–orbit coupling, which would split Se 4p and Ta 5d."], "values": {"filled_shells": {"Ta 5d": {"electrons_per_atom": 3.9, "centre_eV": null, "lower_mark_eV": null, "upper_mark_eV": -0.6}, "Se 4p": {"electrons_per_atom": 4.3, "centre_eV": -3.6, "lower_mark_eV": -5.7, "upper_mark_eV": -1.6}}, "states_at_the_fermi_level_per_eV_per_atom": 0.18, "mean_states_per_eV_per_atom_in_ranges_from_the_fermi_level": {"−1.5 to 0 eV": 0.34, "−0.3 to 0 eV": 0.27, "0 to 0.3 eV": 0.085, "0 to 1.5 eV": 0.43}, "shares_at_the_fermi_level_percent": {"Ta 5d": 68, "Se 4p": 28, "the rest": 4}, "states_at_the_fermi_level_per_eV_per_atom_of_its_element": {"Ta 5d": 0.38, "Se 4p": 0.076}}, "structure": {"cell": {"a": 8.769, "b": 9.452, "c": 11.206, "alpha": 74.44, "beta": 76.96, "gamma": 87.2}, "sites": [["Ta", "1a", 0, 0, 0], ["Ta", "2i", 0.0697, 0.2134, 0.7163], ["Ta", "2i", 0.1509, 0.4866, 0.3619], ["Ta", "2i", 0.2137, 0.7168, 0.0699], ["Ta", "2i", 0.2825, 0.9297, 0.7864], ["Ta", "2i", 0.3606, 0.1507, 0.4864], ["Ta", "2i", 0.4877, 0.3621, 0.1519], ["Se", "2i", 0.0061, 0.0574, 0.2173], ["Se", "2i", 0.079, 0.2811, 0.9187], ["Se", "2i", 0.0838, 0.1944, 0.4769], ["Se", "2i", 0.1401, 0.4984, 0.6021], ["Se", "2i", 0.1776, 0.4221, 0.1598], ["Se", "2i", 0.2266, 0.7526, 0.2925], ["Se", "2i", 0.2245, 0.6449, 0.8569], ["Se", "2i", 0.3035, 0.9834, 0.9927], ["Se", "2i", 0.3239, 0.8786, 0.5565], ["Se", "2i", 0.3753, 0.2049, 0.6902], ["Se", "2i", 0.4039, 0.1045, 0.2509], ["Se", "2i", 0.4454, 0.4263, 0.3714], ["Se", "2i", 0.4832, 0.3429, 0.9349]], "relaxed_in": "r²SCAN+rVV10", "starting_structure": "a calculated one from the Materials Project"}, "ground_state": {"method": "r²SCAN+rVV10", "program": "our DFT code", "energy_above_hull_meV_per_atom": 8, "magnetic_order": "none"}, "notes_on_the_results": {"notes": ["Part of Ta 5d lies far down, among the s bands, which pull its lower mark down to −9.1 eV, and can pull its centre too, which comes out at −3.43 eV, so neither is given as a value.", "Within 1.5 eV of the Fermi level the density of states, per eV and atom and averaged over about 0.1 eV, is highest (0.72) at +0.80 eV. Within 1.5 eV of the Fermi level it is lowest (0.031) at +0.25 eV.", "The remaining notes are on the crystal's structure and ground state.", "The crystal lies 8 meV per atom above another structure of this formula, a measured one (COD 2310532) in space group P6_3/mmc."]}, "run_times": {"this_property": ["Our DFT code, r²SCAN+rVV10 single point with density of states (39 atoms, 4×4×4 k-mesh, 448-point k-mesh for the density of states): 12 min on 16 vCPUs (AMD EPYC)."]}}